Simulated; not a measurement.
{"formula": "C7H8ClNO6", "space_group": "P-1", "property": "orbital make-up of the electronic states", "method": {"name": "r²SCAN+rVV10, with Löwdin's projections of the states", "program": "our DFT code", "known_error": "In our tests on 61 crystals, our DFT code and VASP agreed within 0.05 eV on a centre and 1 point on a share nine times in ten, but another choice of orbitals often changes a share by 10 to 60% of itself, and typically moves a centre by 0.1 eV, or by 0.3 for an early metal's d and 0.7 for a metal's p."}, "notes": ["Our DFT code projects the states on free atoms' orbitals, made orthogonal by Löwdin's method, and our own script averages over energy, so counts and shares are approximate.", "A shell's centre is the mean energy of the middle 80% of its filled states, over all its element's atoms, and its marks are the means around their 10% and 90% points. Its count includes its share of the bonds, so a formally empty shell has one too.", "What a shell has below the lowest energy that is counted, as in the 2s bands of N, O and F, is left out, so its count can be short.", "Energies are from the valence-band top, and states are counted down to −12 eV. A shell may have gaps between its marks, so its centre is a mean and needn't be a level. Weight in a distant band can pull a mark far out, and the centre too.", "The shares of the highest filled and the lowest empty state are means over any states that are degenerate with them. Those within 0.3 eV can differ, since a flatter band nearby can outweigh that state.", "The rest of the states lies in shells that aren't named, such as most elements' outer s, or in no orbital, as between the atoms.", "The remaining notes are on the crystal's structure and ground state.", "In a crystal of molecules, the gap in r²SCAN+rVV10 was typically 35 to 45% narrower than by G₀W₀ in our tests."], "values": {"filled_shells": {"C 2p": {"electrons_per_atom": 2.7, "centre_eV": -4.17, "lower_mark_eV": -9.0, "upper_mark_eV": -0.3}, "H 1s": {"electrons_per_atom": 0.6, "centre_eV": -6.06, "lower_mark_eV": -9.7, "upper_mark_eV": -2.5}, "O 2p": {"electrons_per_atom": 4.7, "centre_eV": -3.19, "lower_mark_eV": -7.9, "upper_mark_eV": -0.6}, "N 2p": {"electrons_per_atom": 3.9, "centre_eV": -7.4, "lower_mark_eV": -9.3, "upper_mark_eV": -4.5}, "Cl 3p": {"electrons_per_atom": 1.4, "centre_eV": -7.6, "lower_mark_eV": -8.2, "upper_mark_eV": -5.7}}, "shares_within_0.3_eV_of_the_valence_band_top_percent": {"C 2p": 82, "O 2p": 15, "N 2p": 1, "H 1s": 1, "the rest": 1}, "shares_within_0.3_eV_of_the_conduction_band_bottom_percent": {"C 2p": 79, "O 2p": 16, "the rest": 4}, "shares_of_the_highest_filled_state_percent": {"C 2p": 86, "O 2p": 12, "N 2p": 1, "H 1s": 1, "the rest": 1}, "shares_of_the_lowest_empty_state_percent": {"C 2p": 80, "O 2p": 15, "the rest": 5}}, "structure": {"cell": {"a": 4.982, "b": 9.153, "c": 9.921, "alpha": 103.17, "beta": 96.81, "gamma": 97.81}, "sites": [["C", "2i", 0.0128, 0.1264, 0.2839], ["C", "2i", 0.1278, 0.1939, 0.4233], ["C", "2i", 0.141, 0.1625, 0.1757], ["C", "2i", 0.2457, 0.9852, 0.7539], ["C", "2i", 0.3721, 0.296, 0.4537], ["C", "2i", 0.3842, 0.2646, 0.2088], ["C", "2i", 0.5032, 0.3321, 0.3463], ["H", "2i", 0.027, 0.166, 0.507], ["H", "2i", 0.053, 0.1107, 0.0674], ["H", "2i", 0.2899, 0.6375, 0.8726], ["H", "2i", 0.3048, 0.5891, 0.6307], ["H", "2i", 0.4037, 0.3643, 0.0436], ["H", "2i", 0.463, 0.3469, 0.5618], ["H", "2i", 0.5222, 0.0881, 0.6765], ["H", "2i", 0.4811, 0.7976, 0.9828], ["O", "2i", 0.0146, 0.336, 0.9442], ["O", "2i", 0.023, 0.4647, 0.7613], ["O", "2i", 0.1632, 0.7963, 0.29], ["O", "2i", 0.3467, 0.0167, 0.6448], ["O", "2i", 0.3552, 0.04, 0.8756], ["O", "2i", 0.398, 0.6138, 0.1661], ["N", "2i", 0.5161, 0.3003, 0.0935], ["Cl", "2i", 0.1301, 0.6512, 0.187]], "relaxed_in": "r²SCAN+rVV10", "starting_structure": "a measured one from the Crystallography Open Database"}, "ground_state": {"method": "r²SCAN+rVV10", "program": "our DFT code", "energy_above_hull_meV_per_atom": 500, "magnetic_order": "none"}, "notes_on_the_results": {"notes": ["The remaining notes are on the crystal's structure and ground state.", "Its volume ends 6% smaller than in the measured structure from which it began. The calculation leaves out thermal and zero-point expansion."]}, "run_times": {"this_property": ["Our DFT code, r²SCAN+rVV10 single point with density of states (46 atoms, 45 k-points, 504-point k-mesh for the density of states): 2.8 min on 16 vCPUs (Intel Xeon)."]}}